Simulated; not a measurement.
{"formula": "Sc5GaSb3", "space_group": "Pnma", "property": "Mössbauer parameters", "of": {"nucleus": "121Sb"}, "method": {"name": "r²SCAN", "program": "dft", "known_error": "In our tests its isomer shifts missed 16 measured ones by 0.5 mm/s on average, and its quadrupole couplings missed 83 measured ones of various elements, three of them Sb's, by 10% in the median."}, "notes": ["The parameters are for atoms at rest. Velocities are for the γ ray of 37.13 keV. The coupling is eQVzz, for the ground level's tabulated quadrupole moment Q of −543 mb (Stone, IAEA, INDC(NDS)-0833, 2021). A site's number counts its element's sites in the structure's order.", "The hyperfine field rests on the calculated magnetic order, leaves out its orbital and dipolar parts, and isn't given as a value. At Sb in Pd₂MnSb it was 15% too large (Phys. Rev. C 13, OSTI 7362589).", "The isomer shift is against InSb, from the density at the nucleus by a straight line that is fitted to the measured shifts of 16 sites. In our tests that line put InSb itself at +0.47 mm/s, and not at zero. How well it ranks similar crystals hasn't been tested.", "Spin–orbit coupling is left out, which can move the gradients at and beside Sb. In our tests it moved some heavy elements' by next to nothing, and Bi's in Bi₂Se₃ by over half.", "The gradients are those of the magnetic state, whose order, uneven filling of the orbitals or slight distortion can give a site a gradient or an asymmetry that the structure's symmetry forbids."], "caution": "The crystal's structure or ground state is in some doubt; see the notes after the results.", "values": {"sites": {"Sb1": {"isomer_shift_mm_per_s": 1.63, "quadrupole_coupling_mm_per_s": -3.87, "Vzz_1e21_V_per_m2": 8.82, "asymmetry": 0.38, "Vzz_axis": "at 40° to its shortest bond (to Sc)", "contact_hyperfine_field_T": null}, "Sb2": {"isomer_shift_mm_per_s": 1.41, "quadrupole_coupling_mm_per_s": 2.39, "Vzz_1e21_V_per_m2": -5.45, "asymmetry": 0.74, "Vzz_axis": "at 17° to its shortest bond (to Sc)", "contact_hyperfine_field_T": null}}, "mean_isomer_shift_mm_per_s": 1.48}, "structure": {"cell": {"a": 7.568, "b": 14.365, "c": 7.585}, "sites": [["Sc", "4c", 0.2262, 0.25, 0.0074], ["Sc", "8d", 0.0648, 0.1153, 0.3191], ["Sc", "8d", 0.1033, 0.6219, 0.1484], ["Ga", "4c", 0.3718, 0.25, 0.3528], ["Sb", "4c", 0.0949, 0.25, 0.6248], ["Sb", "8d", 0.2423, 0.0452, 0.9775]], "relaxed_in": "r²SCAN", "starting_structure": "a guess, made by putting other elements into another crystal's structure, and relaxing or resizing it with learned potentials"}, "ground_state": {"method": "r²SCAN", "program": "dft", "energy_above_hull_meV_per_atom": 0, "magnetic_order": "ferromagnetic", "kind_of_order_is_decided_in_this_method": false}, "notes_on_the_results": {"notes": ["At Sb1 the calculation gives a contact hyperfine field of −4.7 T, counted as positive along the crystal's net spin moment.", "At Sb2 the calculation gives a contact hyperfine field of −4.4 T, counted as positive along the crystal's net spin moment.", "By Löwdin's projections, Sb1's valence shell holds 1.53 s and 3.94 p electrons, of which the p orbital along the axis of Vzz holds 1.22 electrons, and the two across it 1.36 each on average; Sb2's valence shell holds 1.59 s and 4.08 p electrons, of which the p orbital along the axis of Vzz holds 1.38 electrons, and the two across it 1.35 each on average. These counts move charge from anions to cations, so they compare only between sites with like neighbours, and to about 0.03 electron. In our tests an imbalance of under 0.2 electron followed the gradient poorly. In a few test crystals an s electron was worth about −19 mm/s of shift, and a p electron +1.", "The remaining notes are on the crystal's structure and ground state.", "The magnetic order is undecided, since the lowest states are too close to rank with confidence. DFT often gives a metal weak moments that the real one lacks, so this one's may not be real."]}, "run_times": {"this_property": ["r²SCAN single point with electric field gradients, 2 runs (36 atoms, spin-polarised): 3.8 min (64 k-points) and 3.8 min (144 k-points) on 16 vCPUs (Intel Xeon).", "r²SCAN single point (36 atoms, 120 k-points, spin-polarised): 5.3 min on 16 vCPUs (Intel Xeon).", "Together these used 3.4 vCPU-hours."]}}